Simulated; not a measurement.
{"formula": "Sc6AgAl5", "space_group": "Cmmm", "property": "relaxed structure and formation energy", "method": {"name": "r²SCAN", "program": "dft", "known_error": "On alloys and other crystals with few anions or none in our tests, it missed measured formation enthalpies by 0.05 eV per atom and volumes by 1.5% on average. Its competing phases and elements may have used any of our builds. Put on one zero, their energies agreed within 0.13 meV per atom in nine of ten, but about one magnetic run in fifty ended in another state."}, "notes": ["A learned potential took the relaxation's first steps, and DFT finished it. No distortion of lower symmetry was looked for, except any that an order of spins or orbitals brings, so the crystal may be unstable against one.", "The hull is built from a list of measured and predicted phases of these elements, in the same method. Most of those were relaxed by a learned potential and then loosely by DFT, which in a few left the potential's cell as it was.", "In our tests the cohesive energies of 22 transition metals missed by 0.4 eV per atom on average, and a compound carries its elements' errors in proportion.", "The states at the Fermi level are averaged over about 0.1 eV.", "A label such as Sc1 counts that element's sites, in the structure's order.", "The formation energy is relative to hcp Sc (ferromagnetic in r²SCAN, unlike the real metal; the moments lower that metal by about 40 meV per Sc atom), fcc Ag and fcc Al.", "Our list of phases has no other structure of this formula, so none was compared."], "values": {"formation_energy_eV_per_atom": -0.435, "energy_above_hull_meV_per_atom": 9, "cohesive_energy_eV_per_atom": 4.18, "band_gap_eV": 0.0, "states_at_fermi_level_per_eV_per_atom": 0.52, "unenhanced_sommerfeld_coefficient_mJ_per_K2_per_mol_of_atoms": 1.24, "density_g_per_cm3": 3.64, "volume_Å3_per_atom": 19.48, "magnetic_order": "none", "dimensions_of_bonding": 3, "is_polar": false, "nearest_neighbours_Å": {"Sc–Ag": 2.93, "Sc–Al": 2.93}, "neighbours": {"Sc1": "6 Al (4 at 2.93 and 2 at 2.94 Å), 2 Ag at 2.94 Å and 6 Sc (4 at 3.38, 1 at 3.40 and 1 at 3.42 Å)", "Sc2": "7 Al (6 at 2.93 and 1 at 2.95 Å), 1 Ag at 2.93 Å and 6 Sc (2 at 3.38, 2 at 3.39 and 2 at 3.41 Å)", "Ag": "8 Sc (4 at 2.93 and 4 at 2.94 Å) and 6 Al (4 at 3.37 and 2 at 3.41 Å)", "Al1": "8 Sc at 2.93 Å, 4 Al at 3.39 Å and 2 Ag at 3.41 Å", "Al2": "8 Sc (6 at 2.93 and 2 at 2.95 Å) and 2 Ag at 3.37 Å", "Al3": "8 Sc (6 at 2.93 and 2 at 2.94 Å)"}, "shortest_distances_of_other_pairs_Å": {"Al–Al": 3.37}, "lowest_mixture_of_other_formulas": [{"formula": "ScAl", "space_group": "Pbam", "share_of_atoms": 0.75, "formation_energy_eV_per_atom": -0.479, "structure_is_from": "OQMD"}, {"formula": "Sc3Ag2Al", "space_group": "Cmmm", "share_of_atoms": 0.25, "formation_energy_eV_per_atom": -0.342, "structure_is_by_analogy": true}], "energy_above_that_mixture_meV_per_atom": 9}, "structure": {"cell": {"a": 4.779, "b": 14.352, "c": 6.816}, "sites": [["Sc", "4k", 0, 0, 0.2506], ["Sc", "8n", 0, 0.3338, 0.25], ["Ag", "2b", 0.5, 0, 0], ["Al", "2c", 0.5, 0, 0.5], ["Al", "4i", 0, 0.1658, 0], ["Al", "4j", 0, 0.1674, 0.5]], "relaxed_in": "r²SCAN", "before_relaxation": {"source": "a calculated one from the Alexandria database", "space_group": "Cmmm", "cell": {"a": 4.79, "b": 14.374, "c": 6.828}, "sites": [["Sc", "4k", 0, 0, 0.2516], ["Sc", "8n", 0, 0.3332, 0.2504], ["Ag", "2b", 0.5, 0, 0], ["Al", "2c", 0.5, 0, 0.5], ["Al", "4i", 0, 0.1653, 0], ["Al", "4j", 0, 0.1671, 0.5]]}}, "notes_on_the_results": {"notes": ["The relaxed crystal is itself among the listed phases, one from Alexandria.", "No lower state came from starting with parallel or opposed spins."]}, "run_times": {"relaxation_and_ground_state": ["The learned potential PET-MAD, first guess at the structure, which DFT may not use (12 atoms): 18 s on 4 vCPUs (AMD EPYC).", "r²SCAN single point, 9 runs (12 atoms): from 10 s (160 k-points, light settings) to 34 s (144 k-points, spin-polarised, light settings) on 4 vCPUs (AMD EPYC), summing to 3.1 min.", "r²SCAN single point, 4 runs: from 10 s (12 atoms, 384 k-points) to 17 s (24 atoms, 80 k-points, spin-polarised, light settings) on 16 vCPUs (AMD EPYC), summing to 54 s.", "r²SCAN relaxation (12 atoms, 160 k-points, 5 steps): 9 s on 16 vCPUs (AMD EPYC).", "r²SCAN single point with band energies (12 atoms, 192 k-points, bands at 190 k-points): 9 s on 16 vCPUs (AMD EPYC).", "Together these used 33 vCPU-minutes."]}}